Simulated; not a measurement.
{"formula": "Cs4Sb2O5", "space_group": "Cm", "property": "lattice thermal conductivity", "of": {"temperature_K": 300}, "method": {"name": "the phonons' Boltzmann equation by relaxation times, with three-phonon and isotope scattering, and wave-like tunnelling between branches, on forces from r²SCAN+rVV10", "program": "The DFT code and phono3py 4.13, with our own scripts for the force constants", "known_error": "In our tests near 300 K, some in PBEsol, crystals that were too anharmonic for this method or had imaginary modes came out at 0.3 to 4 times the measured value."}, "notes": ["The crystal is taken as perfectly ordered, and any mixing of its elements on one kind of site, as in a solid solution, would usually lower the conductivity, and greatly if their masses differ widely.", "An element's sites are numbered in the order in which the structure lists them.", "Wavevectors q are in the reciprocal axes of the conventional cell.", "The values leave out spin–orbit coupling.", "The remaining notes are on the crystal's structure and ground state.", "A real form can lie above another if it is made at high pressure or temperature. DFT can also misrank two forms, as r²SCAN puts rutile above anatase, and hcp Co above bcc.", "The gap in r²SCAN+rVV10 is typically 20 to 30% too narrow, by our tests."], "caution": "Some of these results are doubtful; see the notes after them.", "values": {"conductivity_W_per_m_K": null}, "structure": {"cell": {"a": 10.508, "b": 6.895, "c": 8.115, "beta": 99.52}, "sites": [["Cs", "2a", 0, 0, 0], ["Cs", "2a", 0.0089, 0, 0.5127], ["Cs", "2a", 0.3316, 0, 0.3497], ["Cs", "2a", 0.6623, 0, 0.6506], ["Sb", "2a", 0.3585, 0, 0.8399], ["Sb", "2a", 0.6562, 0, 0.1825], ["O", "2a", 0.5419, 0, 0.9602], ["O", "4b", 0.0861, 0.2854, 0.287], ["O", "4b", 0.378, 0.2131, 0.6957]], "relaxed_in": "r²SCAN+rVV10", "starting_structure": "a calculated one from the Materials Project"}, "ground_state": {"method": "r²SCAN+rVV10", "program": "dft", "energy_above_hull_meV_per_atom": 11, "magnetic_order": "none"}, "notes_on_the_results": {"notes": ["The conductivity isn't settled, since the fitted force constants give imaginary phonons, among them one of 14i cm⁻¹ at q = (1, 0, 1/2) (in the Brillouin zone of Cm), with 58% of its kinetic energy on O (27% on O1 and 22% on O3) and 38% on Cs (16% on Cs2 and 13% on Cs4), so the crystal may be unstable at 0 K in this method, though the error from the fit or the k-points can be as large in a soft mode.", "With the imaginary modes simply left out, phono3py gives 0.33 W/(m K) at 300 K, as a mean over directions, with principal values from 0.24 to 0.39. That is by relaxation times and tunnelling, and without four-phonon scattering. It may be far off, and counts as no value. In our test in DFT, five real crystals with modes of up to 110i cm⁻¹ came out at 0.3 to 1.9 times their measured conductivities.", "Its harmonic spectrum, by frozen waves, leaves it unsettled whether any mode is imaginary. The lowest came out at 10i cm⁻¹ at q = (1, 0, 1/2).", "The remaining notes are on the crystal's structure and ground state.", "The crystal lies 11 meV per atom above another structure of this formula, one built by analogy with a form of Rb₄Sb₂O₅, in space group Pnma."]}, "run_times": {"this_property": ["Drawing of randomly displaced supercells: 3 s on 4 vCPUs (AMD EPYC).", "r²SCAN+rVV10 single point, 128 runs: from 6 s (44 atoms, 4 k-points) to 15 s (55 atoms, 2×2×2 k-mesh) on 16 vCPUs (AMD EPYC), summing to 20 min.", "r²SCAN+rVV10 single point, 18 runs (33 atoms, 4 k-points): 15 to 20 s each on 4 vCPUs (AMD EPYC), summing to 5.5 min.", "r²SCAN DFPT permittivity and Born charges with their ground state (11 atoms, 36 k-points, further k-points of its own for the field's response): 15 s on 16 vCPUs (AMD EPYC).", "phono3py, harmonic phonons, after a fit of force constants to given forces (11 atoms, 882 q-points): 2.4 min on 16 vCPUs (AMD EPYC).", "phono3py, phonon Boltzmann transport by relaxation times with three-phonon scattering, after a fit of force constants to given forces (11 atoms, 882 q-points): 4.2 min on 16 vCPUs (AMD EPYC).", "Together these used 7.6 vCPU-hours."]}}